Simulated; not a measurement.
{"formula": "SrNiCo2F8", "space_group": "P2/m", "property": "lattice thermal conductivity", "of": {"temperature_K": 300}, "method": {"name": "harmonic phonons by finite displacements in r²SCAN+U", "program": "Our DFT code for the forces and phonopy 4.13 for the interpolation, with our own scripts for the force constants and sums", "known_error": "In our tests of r²SCAN, 11 of 136 crystals with a measured structure had an imaginary mode, and in 7 crystals whose lowest mode was at 20i to 73i cm⁻¹, VASP's lay within 9 cm⁻¹ of it."}, "notes": ["Wavevectors q are in the reciprocal axes of the conventional cell.", "The remaining notes are on the crystal's structure and ground state.", "In our tests on five chlorides and bromides, the gap in r²SCAN with a U was up to 1.5 eV too narrow. We have tested no fluoride, whose gap may be several eV too narrow.", "r²SCAN+U can choose the wrong magnetic order, or give one to a crystal that really has none."], "caution": "Some of these results are doubtful; see the notes after them.", "values": {"conductivity_W_per_m_K": null}, "structure": {"cell": {"a": 4.815, "b": 6.652, "c": 4.904, "beta": 91.54}, "sites": [["Sr", "1a", 0, 0, 0], ["Ni", "1b", 0, 0.5, 0], ["Co", "2l", 0.5, 0.265, 0.5], ["F", "2m", 0.3735, 0, 0.7046], ["F", "2n", 0.3181, 0.5, 0.7177], ["F", "4o", 0.1829, 0.2856, 0.229]], "relaxed_in": "r²SCAN+U (U = 2.4 eV on Ni and 2.3 eV on Co)", "starting_structure": "a calculated one from the Alexandria database"}, "ground_state": {"method": "r²SCAN+U", "program": "our DFT code", "energy_above_hull_meV_per_atom": 75, "magnetic_order": "antiferromagnetic"}, "notes_on_the_results": {"notes": ["No conductivity was calculated, since the Boltzmann equation needs every phonon to be real.", "There are imaginary modes at 2 of the 8 wavevectors that were calculated. The lowest calculated mode is 32i cm⁻¹ at q = (0, 1/2, 0). It has 71% of its kinetic energy on Sr and 26% on F. Sr moves furthest. So the crystal would distort at 0 K, unless zero-point motion prevents it. Heat can make such a structure stable, which harmonic phonons can't show."]}, "run_times": {"this_property": ["Our DFT code, r²SCAN+U single point (24 atoms, 32 k-points, spin-polarised): 71 s on 4 vCPUs (Intel Xeon).", "Our DFT code, r²SCAN+U single point, 101 runs (spin-polarised): from 10 s (24 atoms, 32 k-points) to 2.0 min (48 atoms, 16 k-points) on 16 vCPUs, summing to 55 min.", "Our DFT code, PBEsol+U single point, 4 runs (24 atoms, spin-polarised): from 20 s (16 k-points, light settings) to 36 s (30 k-points) on 4 vCPUs (Intel Xeon), summing to 1.7 min.", "Our DFT code, PBEsol+U search for the lowest filling of the orbitals, 2 runs (24 atoms, 12 k-points, spin-polarised, light settings): 30 s to 6.5 min each on 4 vCPUs (Intel Xeon).", "Our DFT code, PBEsol+U relaxation, 3 runs (24 atoms, spin-polarised): from 13 s (30 k-points, 6 steps) to 45 s (30 k-points, 4 steps) on 16 vCPUs, summing to 85 s.", "Our DFT code, PBEsol+U single point with band energies, 2 runs (24 atoms, 120 k-points, spin-polarised): 41 s (bands at 23 k-points) and 52 s (bands at 88 k-points) on 16 vCPUs (Intel Xeon).", "Our DFT code, PBEsol+U DFPT permittivity and Born charges with their ground state (24 atoms, 30 k-points, spin-polarised): 6.6 min on 16 vCPUs (Intel Xeon).", "phonopy, phonon spectrum and thermal properties from given force constants (12 atoms): 4 s on 4 vCPUs (AMD EPYC).", "phonopy, phonon density of states from given force constants (12 atoms): 2 s on 4 vCPUs (AMD EPYC).", "Together these used 18 vCPU-hours."]}}